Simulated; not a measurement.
{"formula": "SnSe", "space_group": "Pnma", "property": "point defect", "of": {"defect": "Li on Sn's site"}, "method": {"name": "DD-RSH-CAM supercell at one k-point, with the atoms relaxed from where r²SCAN+rVV10 left them after a search in PBEsol, and corrected for its size, with r²SCAN+rVV10's changes of energy in a larger supercell of 96 atoms", "program": "VASP 6.6.1, with our DFT code for the band gap and the permittivities, our DFT code for the step to the valence-band top and the gap's change on relaxing, and pydefect 0.10.1 for the correction", "known_error": "Four deep acceptors' levels were 0.4 to 1.2 eV deeper than measured; those tests had no larger supercell and no relaxation in the hybrid. Any check of this hybrid's levels against measurement, here or in the notes, used r²SCAN's step from the supercell's highest filled level to the valence-band top. None was repeated with the hybrid's own step, which is used here. That step is calculated in our DFT code, and is taken to be the same in VASP. At its one k-point the perfect supercell has relaxed to a structure that differs by 0.05 Å (root mean square) from the crystal's own cell. The band edges are that cell's, and the supercell's may differ, so the levels' places in the gap are less sure."}, "notes": ["Charges from +1 to −1 were calculated, in a supercell of 48 atoms whose images lie 10.0 Å apart. There, at one mean-value k-point, away from Γ, VASP relaxed ten defect structures with PBEsol, and then, with r²SCAN+rVV10, the best at each charge that the defect held. A relaxation stops, often at its first step in the second functional, once it is predicted to gain under 4 meV more in the first or 8 meV in the second, and that gain is counted. One that runs out of steps may have up to 50 meV left. The size correction (after Kumagai and Oba) uses a static permittivity of 26 to 37 by axis.", "Only the nearest neighbours are listed, so longer bonds may be left out.", "A shallow level's depth isn't the hybrid's own, since the model takes its mass and permittivity from the study in r²SCAN."], "caution": "Some of these results are doubtful; see the notes after them.", "values": {"host_band_gap_eV": 0.97, "stable_charges": [0, -1], "transition_levels": [{"charges": "0/-1", "above_valence_band_eV": 0.0, "below_conduction_band_eV": 0.97, "kind": "shallow acceptor"}]}, "structure": {"cell": {"a": 11.528, "b": 4.121, "c": 4.577}, "sites": [["Sn", "4c", 0.1179, 0.25, 0.1162], ["Se", "4c", 0.3536, 0.25, 0.0145]], "relaxed_in": "r²SCAN+rVV10", "starting_structure": "a calculated one from the Materials Project"}, "ground_state": {"method": "r²SCAN+rVV10", "program": "our DFT code", "energy_above_hull_meV_per_atom": 0, "magnetic_order": "none"}, "notes_on_the_results": {"notes": ["VASP then relaxed the perfect cell and three of the defect's structures in DD-RSH-CAM, on the same lattice but without dispersion forces. The perfect cell's atoms moved by up to 0.02 Å, which gained 0.02 eV, and the defect's structures were given the same moves beforehand. The valence-band top is the perfect cell's highest level, moved by DD-RSH-CAM's own step from its k-point to the true top, and the gap of 1.0 eV is DD-RSH-CAM's by our DFT code. These values leave out spin–orbit coupling, which narrows the ground state's gap by 0.03 eV. The step from the perfect cell's highest filled level to the valence-band top is 0.12 eV, by two DD-RSH-CAM runs in our DFT code: the relaxed perfect supercell at its one k-point, and the crystal's own cell on a k-mesh, with its atoms given that part of the supercell's moves which keeps the crystal's symmetry. Having only one k-point shifts that level, usually downwards through the exact exchange, and counting the step from it cancels that error. DD-RSH-CAM's share of exact exchange falls from 100% at short range to 7% at long range, which is the inverse of the crystal's electronic permittivity, and is half way between at 0.4 Å.", "With r²SCAN+rVV10, VASP also relaxed the states that are stable or nearly so in a larger supercell, of 96 atoms whose images lie 14.7 Å apart, and corrected them likewise. That changed their energies by 0.00 eV at −1. DD-RSH-CAM wasn't run in that cell, and its energies at those charges are given the same changes.", "As the Fermi level rises through the gap, the defect's charge goes from 0 to −1. (0/−1) is shallow: no deeper state of its hole was found, and a hydrogen-like model with a calculated band mass of 0.38 free-electron masses binds it by under 0.01 eV. No positive state was found to be stable in the gap (though the crossing (+1/−1) lies only 0.26 eV inside the valence band).", "Counting from the valence-band top, the study from r²SCAN+rVV10's energies, in HSE06's gap of 1.0 eV, has (0/−1) shallow, under 0.01 eV from the valence-band top by a hydrogen-like model.", "At a charge of −1, it has 3 Se at 2.52 to 2.55 Å, where Sn had 3 Se at 2.76 Å, and lies 0.5 Å off the site.", "At a charge of +1 it can rearrange, but the best such structure that was found misses being stable by 0.53 eV where it comes nearest: it has 4 Se at 2.51 to 2.71 Å, where Sn had 3 Se at 2.76 Å, and lies 0.8 Å off the site, and one Se atom has moved 1.2 Å towards the defect's site.", "In DD-RSH-CAM some of the charge is in a band at a charge of 0, so that state is left out.", "The defect's own relaxation in DD-RSH-CAM gained 0.03 eV at +1 and 0.01 eV at −1.", "These further numbers aren't settled. A state at a charge of 0 isn't counted, since some of the charge is in a band. If it is counted, then by DD-RSH-CAM's own states, at +1, 0 and −1, (0/−1) lies 0.10 eV above the valence-band top. The energy of so spread a hole depends on the cell. At its one k-point, the perfect crystal's highest filled level lies 0.12 eV below the valence-band top, and the hole gains up to 0.12 eV by exchange with itself.", "The remaining notes are on the crystal's structure and ground state.", "At its size, the gap in r²SCAN+rVV10 is typically 20 to 40% too narrow, by our tests, and can be under half the real one."]}, "run_times": {"this_property": ["Our DFT code, r²SCAN DFPT permittivity and Born charges with their ground state (8 atoms, 100 k-points, 440-point k-mesh for the density and further k-points of its own for the field's response): 3.3 min on 4 vCPUs (AMD EPYC 9R45).", "Our DFT code, RPA@r²SCAN dielectric matrix at one q-point with its ground state (8 atoms, 4 k-points, 907 empty bands, 150 eV screening cutoff): 13 s on 16 vCPUs (AMD EPYC).", "Our DFT code, DD-RSH-CAM single point (8 atoms, 72 k-points): 66 s on 16 vCPUs (AMD EPYC).", "Our DFT code, DD-RSH-CAM's screened stand-in single point with band energies (8 atoms, 72 k-points, bands at 7 k-points): 84 s on 16 vCPUs (AMD EPYC).", "Our DFT code, r²SCAN single point, 2 runs (8 atoms): 13 s (192 k-points) and 19 s (48 k-points) on 4 vCPUs.", "Our DFT code, r²SCAN single point with band energies, 4 runs (8 atoms): from 7 s (96 k-points, bands at 4 k-points) to 11 s (48 k-points, bands at 50 k-points) on 4 vCPUs, summing to 35 s.", "Our DFT code, HSE06 single point with band energies (8 atoms, 72 k-points, bands at 7 k-points): 93 s on 16 vCPUs (AMD EPYC).", "Our DFT code, r²SCAN DFPT Γ-point phonons, permittivity and Born charges with their ground state (8 atoms, 100 k-points, 440-point k-mesh for the density and further k-points of its own for the field's response): 1.7 min on 16 vCPUs (AMD EPYC).", "pydefect, finite-size charge corrections, 12 runs: 2 to 3 s each on 4 vCPUs, summing to 28 s.", "Our DFT code, DD-RSH-CAM single point of the perfect supercell for the step to the valence-band top (48 atoms, 1 k-point): 59 s on 16 vCPUs (Intel Xeon).", "Our DFT code, DD-RSH-CAM single point with band edges, on the relaxed atoms, for the step to the valence-band top (8 atoms, 108 k-points): 56 s on 16 vCPUs (Intel Xeon).", "Our DFT code, DD-RSH-CAM single point with band edges for the step to the valence-band top (8 atoms, 108 k-points): 13 s on 16 vCPUs (Intel Xeon).", "Its runs, timed or not, include those on the perfect crystal, and the semilocal search for the defect's structures."]}}